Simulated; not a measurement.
{"formula": "MnCoRhGe", "space_group": "F-43m", "property": "Bader charges", "method": {"name": "r²SCAN, with Bader's analysis of the density", "program": "our DFT code", "known_error": "In our tests on over 100 crystals, our DFT code's and VASP's mean charges of an element differed by 0.01 e in the median, and by about 0.3 e at most, in perchlorates, where our DFT code's match a calculation with all the electrons."}, "notes": ["A Bader charge is not an oxidation state: in a salt it's usually smaller, and in an alloy it also counts how the atoms share the space.", "Our own script averages the atoms' charges, and gives any maximum of the density on a bond between two like atoms of a non-metal or metalloid to those atoms.", "Electrons between the atoms, as in an electride, count as an atom's unless the density has a maximum there.", "The remaining notes are on the crystal's structure and ground state.", "r²SCAN puts the magnetic metals Cr, Fe and Co too low in energy beside many of their compounds, so one that has been made can seem unstable, most of all where that element is among its competing phases.", "r²SCAN can give a metal moments that are too large, or that the real one lacks, and can choose the wrong order."], "values": {"mean_charges_e": {"Mn": 0.75, "Co": -0.03, "Rh": -0.83, "Ge": 0.12}, "mean_basin_volumes_Å3": {"Mn": 10.0, "Co": 11.6, "Rh": 16.3, "Ge": 13.3}}, "structure": {"cell": {"a": 5.894}, "sites": [["Mn", "4a", 0, 0, 0], ["Co", "4c", 0.25, 0.25, 0.25], ["Rh", "4d", 0.75, 0.75, 0.75], ["Ge", "4b", 0.5, 0.5, 0.5]], "relaxed_in": "r²SCAN", "starting_structure": "a calculated one from the Materials Cloud three-dimensional crystals database, as copied in the data set Massive Atomic Diversity"}, "ground_state": {"method": "r²SCAN", "program": "our DFT code", "energy_above_hull_meV_per_atom": 24, "magnetic_order": "ferromagnetic"}, "notes_on_the_results": {"notes": ["The remaining notes are on the crystal's structure and ground state.", "The crystal lies 24 meV per atom above another structure of this formula, one from our own calculations in space group P4/nmm."]}, "run_times": {"this_property": ["Our DFT code, r²SCAN single point with Bader charges (4 atoms, 16×16×16 k-mesh, spin-polarised): 24 s on 4 vCPUs (AMD EPYC)."]}}